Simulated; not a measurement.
{"formula": "Cs4ThO4", "space_group": "C2/m", "property": "refractive index and optical absorption", "method": {"name": "r²SCAN+rVV10 by independent particles, moved to HSE06's gap, without excitons, local fields, phonons or spin–orbit coupling", "program": "dft", "known_error": "In our tests on 54 crystals with direct gaps over 1.2 eV, it missed the refractive index measured below the gap by 3% on average, while Abbe numbers were about a quarter too high, and absorption near the edge was often only half the measured."}, "notes": ["The onsets share the error of HSE06's gap. In our tests on 150 semiconductors to which it gave 1 to 4 eV, HSE06 missed the measured gap by 0.3 eV on average, and was up to about 1 eV too narrow in ionic ones.", "The remaining notes are on the crystal's structure and ground state.", "The gap in r²SCAN+rVV10 is typically 20 to 30% too narrow, by our tests.", "With spin–orbit coupling a gap in r²SCAN+rVV10 is usually too narrow, so it needn't be nearer the real one than the gap without."], "caution": "Some of these results are doubtful; see the notes after them.", "values": {"refractive_index_at_long_wavelengths": 1.92, "electronic_permittivity": 3.7, "refractive_index_at_589_nm": 1.98, "refractive_index_at_589_nm_by_polarisation": {"at 21° from a": 1.95, "along b": 1.99, "at 10° from c": 2.0}, "birefringence_at_long_wavelengths": 0.04, "birefringence_at_589_nm": 0.05, "abbe_number": 21, "onset_of_direct_absorption_at_1_per_μm_eV": 3.57, "onset_above_band_gap_eV": 0.43, "onset_of_direct_absorption_at_10_per_μm_eV": 4.18, "direct_absorption_at_589_nm_per_μm": 0, "efficiency_of_an_ideal_solar_cell_0.5_μm_thick_by_direct_absorption_percent": 0.9}, "structure": {"cell": {"a": 13.666, "b": 3.805, "c": 9.997, "beta": 120.59}, "sites": [["Cs", "4i", 0.2028, 0, 0.8019], ["Cs", "4i", 0.3978, 0, 0.6053], ["Th", "2a", 0, 0, 0], ["O", "4i", 0.1553, 0, 0.2449], ["O", "4i", 0.4262, 0, 0.0684]], "relaxed_in": "r²SCAN+rVV10", "starting_structure": "a calculated one from the Alexandria database"}, "ground_state": {"method": "r²SCAN+rVV10", "program": "dft", "energy_above_hull_meV_per_atom": 0, "magnetic_order": "none"}, "notes_on_the_results": {"notes": ["Every transition is moved up by 0.80 eV, which makes the least direct gap 3.43 eV, as in HSE06. The band gap in HSE06 is 3.13 eV, and without phonons nothing is absorbed between the two.", "The transition across r²SCAN+rVV10's least direct gap, at Γ, is weak: its Kane energy 2|p|²/m is 0.16 eV, as a mean over polarisations. The first transition at that point whose mean Kane energy is 1 eV or more lies 0.52 eV higher.", "Some polarisation reaches 1 per μm at 3.46 eV, and at 3.96 eV all of them do, a spread of 0.50 eV. The first polarisation lies at 4° from c and the last at 44° from a, 81° apart.", "Up to 10 eV, the mean ε₂, smoothed by 0.1 eV, has peaks of 2.5 at 4.4 eV, 3.6 at 7.7 eV and 3.6 at 8.6 eV.", "Sunlight (AM1.5G) offers 1.2 mA/cm² above the band gap of 3.13 eV, of which a film 500 nm thick on a mirror, with no reflection at its front, absorbs 0.4 by direct transitions. With only the radiative loss of a perfect absorber with that gap, a film's efficiency would be 0.9%. With so indirect a gap a real film also absorbs with a phonon's help, as silicon does, and could be far more efficient.", "Spin–orbit coupling, which is left out, narrows the least direct gap by 0.17 eV, and may move the onsets by as much.", "The remaining notes are on the crystal's structure and ground state.", "The crystal's strongest bonds, judged by their lengths, formed layers before its relaxation, and now form a three-dimensional network."]}, "run_times": {"this_property": ["HSE06 single point with band energies (9 atoms, 54 k-points, bands at 5 k-points): 10 s on 16 vCPUs (AMD EPYC).", "r²SCAN+rVV10 single point with independent-particle optics (9 atoms, 80 k-points, 20-point k-mesh for the optics, 90 bands, k·p interpolation between the k-points): 52 s on 4 vCPUs (Intel Xeon).", "r²SCAN+rVV10 single point with independent-particle optics (9 atoms, 80 k-points, 1 k-point for the optics, 31 empty bands): 29 s on 4 vCPUs (Intel Xeon).", "Together these used 8.1 vCPU-minutes."]}}